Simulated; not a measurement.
{"formula": "Cu3VS4", "space_group": "P-43m", "property": "a first look at the phonon spectrum and its stability", "method": {"name": "harmonic phonons in a learned potential, starting from the crystal as relaxed in r²SCAN", "program": "the learned potential PET-OMat", "settings": {"potential": "PET-OMat"}, "run_in": "PET-OMat", "by_quantity": ["standard entropy: PET-OMat, harmonic, on a structure that the potential relaxed and DFT didn't, at 298 K", "heat capacity: PET-OMat, harmonic, at constant volume, on a structure that the potential relaxed and DFT didn't, at 298 K", "highest phonon at Γ without LO–TO splitting: PET-OMat, harmonic, on a structure that the potential relaxed and DFT didn't"], "in_general": "The potential, and not DFT, relaxes the crystal. Force constants come from moving each atom in a supercell. A potential has no electric fields or spins, so the LO–TO splitting is missing. In PET-MAD, 14 of 217 non-magnetic crystals known at room temperature have imaginary modes, and nine in ten of the stable ones' entropies lie within 8% of measured ones (CRC Handbook; Robie and Hemingway, 1995). The potential gives the forces, and no DFT is run. Our own scripts relax the crystal, and find the force constants and frequencies at the calculated wavevectors. phonopy interpolates, and the scripts sum over its modes."}, "notes": ["Dispersion: every mode's frequency in cm⁻¹ along three lines from Γ, in the reciprocal axes of the conventional cell, up to the wave that doubles the primitive cell. A point with * is interpolated."], "structure": {"cell": {"a": 5.377}, "sites": [["Cu", "3c", 0, 0.5, 0.5], ["V", "1b", 0.5, 0.5, 0.5], ["S", "4e", 0.2634, 0.2634, 0.2634]], "relaxed_in": "r²SCAN", "starting_structure": "a measured one from the Crystallography Open Database"}, "values": {"has_no_imaginary_phonon_by_a_learned_potential": true, "lowest_optical_phonon_at_Γ_(negative_if_imaginary)_by_a_learned_potential_in_cm⁻¹": 89, "highest_phonon_at_Γ_without_the_LO_shift_by_a_learned_potential_in_cm⁻¹": 437, "lowest_phonon_among_the_waves_that_double_the_cell_(negative_if_imaginary)_by_a_learned_potential_in_cm⁻¹": 46, "most_imaginary_phonon_(negative_or_0_if_there_is_none)_by_a_learned_potential_in_cm⁻¹": 0, "top_of_the_phonon_spectrum_by_a_learned_potential_in_cm⁻¹": 450, "mean_phonon_frequency_by_a_learned_potential_in_cm⁻¹": 227, "ratio_of_the_lowest_phonon_gap's_upper_edge_to_its_lower_(1_if_there_is_no_gap)_by_a_learned_potential": 1.25, "zero-point_energy_by_a_learned_potential_in_meV_per_atom": 42.3, "vibrational_entropy_at_298_K_by_a_learned_potential_in_J/(K·mol_of_atoms)": 28.4, "harmonic_heat_capacity_at_298_K_by_a_learned_potential_in_J/(K·mol_of_atoms)": 22.1}, "notes_on_the_results": {"notes": ["Harmonic phonons in the learned potential PET-OMat, which learned PBE, from moving each atom in a supercell at least 18 Å across. The potential itself relaxed the crystal, to 19.83 Å³ per atom, and every value here is for that structure, which DFT didn't relax. The potential has no electric fields, so a polar insulator's LO–TO splitting is missing, and the top of its spectrum may be too low.", "Stability: no mode is imaginary at the wavevectors that were calculated, and the interpolation finds none between them, though it can miss a weak instability to a uniform strain.", "At Γ the optical modes are at 89 (×3), 154 (×3), 202 (×3), 260 (×3), 281 (×3), 294 (×2), 386 and 437 (×3) cm⁻¹. The whole spectrum's top is 450 cm⁻¹.", "On the zone's boundary, where a wave doubles the cell, the lowest mode at each point is 46 cm⁻¹ at M, 47 cm⁻¹ at X and 52 cm⁻¹ at R. The softest has 73% of its kinetic energy on Cu and 27% on S. Cu moves furthest.", "Branches, with each element's share of their kinetic energy: 6 from 0 to 113 cm⁻¹ (72% Cu, 23% S); 6 from 142 to 204 cm⁻¹ (60% Cu, 22% S, 18% V); 3 from 248 to 266 cm⁻¹ (80% S, 20% Cu); 5 from 274 to 305 cm⁻¹ (90% S); 1 from 376 to 386 cm⁻¹ (98% S); 3 from 437 to 450 cm⁻¹ (51% V, 47% S). The widest gap between them spans 71 cm⁻¹. The lowest gap runs from 113 to 142 cm⁻¹, and the frequency of its upper edge is 1.25 times that of its lower edge.", "The mean frequency is 227 cm⁻¹. By element it is 139 for Cu, 313 for V and 272 for S. At 298 K the root-mean-square displacement along one axis is 0.116 Å for Cu, 0.080 Å for V and 0.100 Å for S.", "The zero-point energy is 42.3 meV per atom, and the vibrational free energy, with it, is −1 meV per atom at 298 K, −118 at 600 K and −332 at 1000 K. At 298 K the entropy is 28.4 and the heat capacity at constant volume 22.1 J/(K·mol of atoms), which is 89% of 3R. These leave out anharmonicity, thermal expansion and any part of the electrons or spins.", "Along (ζ, 0, 0), ζ = 0: 0 (×3), 89 (×3), 154 (×3), 202 (×3), 260 (×3), 281 (×3), 294 (×2), 386, 437 (×3); ζ = 1/8*: 17 (×2), 36, 89 (×2), 90, 154 (×2), 155, 202, 202 (×2), 258 (×2), 260, 282, 283 (×2), 294 (×2), 385, 437 (×2), 439; ζ = 1/4*: 31 (×2), 68, 87 (×2), 91, 153 (×2), 158, 200, 202 (×2), 256 (×2), 263, 283, 285 (×2), 292, 292, 382, 437 (×2), 443; ζ = 3/8*: 42 (×2), 84 (×2), 91, 93, 152 (×2), 161, 198, 202 (×2), 255 (×2), 265, 284, 287 (×2), 290, 291, 381, 437 (×2), 446; ζ = 1/2: 46 (×2), 83 (×2), 93, 99, 151 (×2), 162, 197, 202 (×2), 254 (×2), 266, 284, 288 (×2), 289, 291, 380, 437 (×2), 447.", "Along (ζ, ζ, 0), ζ = 0: as above; ζ = 1/8*: 24, 32, 45, 88, 88, 91, 154, 154, 156, 201, 202, 202, 257, 259, 260, 283, 283, 284, 293, 293, 384, 437, 438, 440; ζ = 1/4: 47, 56, 79, 83, 88, 94, 151, 152, 162, 199, 201, 203, 253, 259, 260, 282, 285, 289, 292, 294, 380, 438, 441, 446; ζ = 3/8*: 54, 67, 82, 87, 97, 101, 147, 151, 171, 196, 198, 203, 249, 260, 260, 280, 282, 293, 296, 296, 378, 440, 445, 447; ζ = 1/2: 46, 79, 82 (×2), 105 (×2), 144, 151, 176, 195 (×2), 204, 248, 260 (×2), 278, 280, 294, 298 (×2), 378, 442, 446 (×2).", "Along (ζ, ζ, ζ), ζ = 0: as above; ζ = 1/8*: 35 (×2), 53, 86, 90 (×2), 153 (×2), 157, 202 (×2), 203, 258 (×2), 259, 283 (×2), 285, 293 (×2), 383, 438 (×2), 442; ζ = 1/4*: 58 (×2), 75, 93, 94 (×2), 150 (×2), 166, 199 (×2), 203, 256 (×2), 257, 281 (×2), 293, 296 (×2), 378, 442 (×2), 447; ζ = 3/8*: 58 (×2), 60, 106 (×2), 110, 145 (×2), 181, 198 (×2), 201, 254 (×2), 254, 276 (×2), 302, 303 (×2), 377, 447 (×2), 450; ζ = 1/2: 52 (×3), 113 (×3), 142 (×2), 190, 197 (×3), 254 (×3), 274 (×2), 305 (×3), 376, 450 (×3)."]}, "run_times": {"this_calculation": ["The learned potential PET-OMat, relaxation, and finite-displacement phonons in a supercell (256 atoms, 48 displacements): 37 s on 4 vCPUs (AMD EPYC).", "phonopy, phonon spectrum and thermal properties from given force constants (8 atoms): 2 s on 4 vCPUs (Intel Xeon).", "phonopy, phonon dispersion from given force constants (8 atoms): 2 s on 4 vCPUs (Intel Xeon).", "Together these used 2.7 vCPU-minutes."]}}